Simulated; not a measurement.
{"formula": "Nb4ZnC2As", "space_group": "P-6m2", "property": "optical response and colour of a metal", "method": {"name": "r²SCAN", "program": "dft", "known_error": "In our tests on 21 metals, its reflectance near 633 nm missed the measured one by 4 percentage points in the median, but by 19 to 28 in copper, TiN and AuAl₂, and in an earlier test by 38 in VN."}, "notes": ["The spectrum is that of independent particles, without local fields or spin–orbit coupling. The free electrons' damping isn't calculated, but taken as 0.1 eV. The transitions between bands are smeared by 0.1 eV, and their lifetimes, which would smooth peaks and dips, are left out.", "A reflectance is a flat surface's at normal incidence, and the colour is that of its mirror reflection in daylight. They and ε are means over polarisations. The film is free-standing and has that mean ε, and the sunlight is AM1.5G. The sphere is far smaller than the wavelength, and a value for a range is a mean over photon energy. The dip is the lowest clear local minimum from 390 to 750 nm, and its place is only rough.", "The lowest plasmon is taken as the first energy at which ε₁ rises through zero with an ε₂ under 2, or under 5 if that zero is sharp. The strongest peak of energy loss can lie far higher. Over 8 eV ε₁ often grazes zero, so the plasmon can be many eV wide, and another zero could have counted. Its energy hasn't been tested against measurement."], "structure": {"cell": {"a": 3.25, "c": 12.641}, "sites": [["Nb", "2g", 0, 0, 0.3533], ["Nb", "2h", "1/3", "2/3", 0.1692], ["Zn", "1a", 0, 0, 0], ["C", "2i", "2/3", "1/3", 0.2568], ["As", "1d", "1/3", "2/3", 0.5]], "relaxed_in": "r²SCAN", "starting_structure": "a calculated one from the Open Quantum Materials Database"}, "values": {"unscreened_plasma_energy_of_free_electrons_eV": 3.17, "polarisation_of_plasmon_and_onset": "none, as they are those of the mean ε", "lowest_plasmon_eV": 20.85, "interband_onset_eV": null, "reflectance_percent": {"450 nm": 48, "550 nm": 49, "633 nm": 53, "650 nm": 54}, "permittivity_at_633_nm": {"ε1": 2.3, "ε2": 21}, "dip_in_reflectance": {"wavelength_nm": 470, "reflectance_percent": 47}, "interband_ε2": {"0.5 eV": 45, "0.75 eV": 48, "1 eV": 43, "1.25 eV": 30, "1.5 eV": 29, "2 eV": 20, "3 eV": 18, "5 eV": 9.6}, "colour_CIELAB": {"L*": 76, "a*": 2, "b*": 1, "C*": 2}, "sunlight_absorbed_by_an_opaque_piece_percent": 45, "daylight_through_a_10_nm_film_percent": 23, "width_of_hyperbolic_range_eV": 0.0, "absorption_of_a_small_sphere_in_water_um2_per_um3": {"400 to 700 nm": 12, "700 to 1350 nm": 4.5}, "mean_interband_ε2_from_800_to_2500_nm": 39}, "ground_state": {"method": "r²SCAN", "program": "dft", "energy_above_hull_meV_per_atom": 60, "magnetic_order": "none"}, "notes_on_the_results": {"notes": ["The mean ε₁ first rises through zero at 0.41 eV, but with an ε₂ of 56 that is too damped to count as a plasmon. The lowest zero that is sharp, or has little loss, is the plasmon at 20.85 eV.", "Up to 8 eV, the mean ε₂ of the transitions between bands has local peaks of 50 at 0.8 eV and 11 at 6.9 eV. It is already over 1 at 0.3 eV, the lowest energy that is looked at, so no onset is given. A clear window, in which it stays under 1 just above the plasmon, is looked for only where the plasmon lies under 5 eV.", "At 633 nm, depending on the polarisation, it reflects 51% across c and 57% along c, a contrast of 6 points.", "The absorption of a small sphere of it in water has no strong, clear peak between 0.5 and 5 eV, but rises to 42 μm² per μm³ by 5 eV. The sphere's plasmon needs ε₁ near −3.5 and a small ε₂.", "From 2.65 eV to 3.45 eV, ε₁ is negative for one polarisation and positive for another, and that is the widest of several such stretches. But to count as hyperbolic it has to be larger in size than ε₂ in both, and no such range is 0.05 eV wide. Within that stretch it comes nearest at 3.04 eV, where ε is 4.9 + 19i across c and −3.9 + 15i along c."]}, "run_times": {"this_property": ["r²SCAN single point with independent-particle optics (8 atoms, 676 k-points, 102 bands, k·p interpolation between the k-points): 50 s on 4 vCPUs (AMD EPYC)."]}}